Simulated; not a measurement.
{"material": "amorphous Al₅₂Si₃₅Hf₁₃ oxide", "nominal_atomic_percent": {"Al": 18.98, "Hf": 4.74, "O": 63.5, "Si": 12.77}, "how_its_cells_were_made": "The learned potential PET-MAD-S 1.6 cooled 6 melts of about 100 atoms (starting temperature 3700 to 4200 K) at 81 to 92 K/ps, with its pressure corrected to DFT's, to 45% of their starting temperature, and then to 300 K in a few ps. VASP, in r²SCAN+rVV10 without spin, then relaxed each glass's atoms and volume at 0 K. Springs kept the hot anions from pairing. So fast a quench leaves more disorder than a real glass has, and the composition may really crystallise or unmix.", "cell": "Number 1 of 6. One cell's values scatter about the glass's.", "atoms_in_the_cell": {"Al": 20, "Hf": 5, "O": 66, "Si": 13}, "structure": {"method": "A learned potential's quench, last relaxed in r²SCAN+rVV10 by our DFT code.", "cubic_cell_side_angstrom": 10.647, "positions_angstrom": {"Al": [[0.2, 2.92, 5.58], [0.69, 9.0, 1.61], [7.31, 1.81, 8.34], [2.71, 1.2, 4.0], [5.56, 1.12, 5.9], [7.57, 8.42, 8.84], [8.59, 1.83, 1.9], [1.36, 6.74, 10.06], [7.97, 6.29, 3.29], [4.31, 6.21, 5.91], [3.65, 4.67, 10.06], [6.12, 0.19, 0.34], [0.1, 9.05, 9.06], [9.59, 7.73, 5.55], [5.46, 8.7, 6.35], [3.61, 0.19, 1.51], [8.67, 9.93, 0.38], [8.34, 9.36, 3.14], [4.24, 2.91, 1.43], [1.0, 2.35, 1.16]], "Hf": [[10.43, 1.41, 8.78], [2.0, 4.14, 7.66], [2.72, 10.48, 7.28], [2.75, 6.3, 2.16], [2.68, 8.88, 4.21]], "O": [[3.59, 0.86, 8.77], [0.95, 10.1, 3.19], [0.47, 6.99, 5.15], [9.35, 9.4, 5.99], [6.43, 2.79, 5.05], [0.74, 2.49, 7.21], [4.15, 1.97, 4.88], [4.35, 7.57, 7.18], [0.77, 1.84, 4.25], [2.29, 0.16, 5.36], [4.49, 4.58, 5.35], [4.63, 9.68, 0.33], [6.99, 9.06, 7.25], [5.0, 1.26, 1.34], [3.12, 8.91, 8.79], [8.64, 7.79, 4.01], [6.82, 6.94, 9.08], [7.72, 5.02, 4.72], [2.71, 5.96, 6.98], [4.87, 8.56, 4.65], [5.77, 2.09, 7.44], [2.3, 8.63, 6.36], [8.18, 2.94, 3.12], [9.92, 10.6, 10.05], [3.53, 4.68, 1.15], [4.1, 7.87, 2.48], [4.75, 5.44, 9.01], [3.01, 7.31, 0.11], [9.24, 8.41, 8.67], [9.47, 9.11, 1.73], [6.3, 6.63, 3.02], [0.94, 6.03, 0.98], [6.62, 9.2, 2.78], [6.85, 4.88, 7.38], [0.56, 8.3, 10.6], [0.83, 10.41, 8.11], [9.07, 0.25, 3.75], [7.68, 0.45, 1.32], [9.65, 4.97, 10.32], [4.3, 3.0, 10.21], [2.27, 9.88, 0.73], [1.6, 7.91, 2.7], [3.59, 3.19, 7.89], [2.6, 1.92, 1.99], [7.01, 4.44, 9.9], [9.12, 2.98, 5.6], [4.98, 3.52, 2.9], [10.37, 1.28, 1.9], [7.2, 9.53, 10.16], [8.54, 2.76, 0.49], [6.11, 6.8, 5.81], [8.71, 6.6, 6.52], [1.62, 5.17, 3.35], [1.15, 4.44, 5.69], [6.13, 1.38, 9.6], [4.69, 10.34, 6.55], [9.12, 5.71, 2.17], [3.53, 10.46, 3.21], [1.23, 7.42, 8.4], [0.94, 2.26, 10.07], [8.45, 0.63, 7.69], [0.2, 3.73, 1.75], [2.01, 5.06, 9.44], [3.02, 6.68, 4.63], [7.04, 0.23, 5.51], [8.73, 2.89, 8.68]], "Si": [[7.36, 5.86, 6.19], [8.06, 10.16, 6.54], [6.33, 5.48, 8.85], [2.68, 7.58, 7.58], [4.97, 3.37, 4.46], [10.27, 5.1, 1.23], [5.55, 8.05, 3.2], [7.93, 3.34, 4.61], [10.57, 0.66, 3.41], [1.52, 5.83, 4.81], [3.29, 8.9, 10.44], [4.62, 2.09, 8.81], [8.5, 3.85, 10.03]]}}, "density": {"method": "The volume that VASP's r²SCAN+rVV10 gave after the learned potential's quench.", "known_error": "It was 4% from the measured density (root mean square) in 45 oxide glasses and dense films.", "g_per_cm3": 3.93}, "thermal_conductivity": {"method": "Calculated by the harmonic theory of Allen and Feldman, in r²SCAN+rVV10 without spin, by our plane-wave PAW DFT code. That relaxed the cell's atoms again at its volume, to 0.003 eV/Å, and found its force constants by perturbation theory, at 500 eV and Γ. They were interpolated to 4×4×4 wavevectors, with the long-ranged forces of the Born charges. A mode's diffusivity sums its couplings to the others by the heat flux, and we gave that sum's delta function a Gaussian's standard deviation of 1.4 meV, which is four spacings of the lower half of the modes. The modes have Bose–Einstein statistics, and the structure is frozen at every temperature. Anharmonicity, the long free paths of sound waves, any electrons' heat and a film's interfaces are left out.", "known_error": "It usually reads low, and it failed its check on films. For about 55 bulk oxide glasses at room temperature, it gave a median 0.8 of the measured value, and 0.65 to 1.1 for eight in ten. About a quarter of those were measured as diffusivities, which we multiplied by our own heat capacities. For 19 oxide and nitride films the median was 0.8 too, but that range was 0.5 to 1.6, and it predicted the changes between one laboratory's films no better than assuming none. In–Zn and In–Ga–Zn oxides read 0.45 to 0.75, and no oxide of Hf or Zr could be checked. Other temperatures are nearly unchecked, and the cold values can be much lower still, as Si₃N₄'s was at 100 K.", "at_300_k_w_per_m_k": 1.04, "along_x_y_and_z_at_300_k_w_per_m_k": [1.02, 1.06, 1.03], "by_temperature_w_per_m_k": {"100 K": 0.449, "150 K": 0.661, "200 K": 0.823, "250 K": 0.945, "300 K": 1.04, "400 K": 1.16, "500 K": 1.23, "600 K": 1.28}}, "dielectric_response": {"method": "Perturbation theory in r²SCAN+rVV10 by our DFT code, on a shifted 2×2×2 mesh, with the ions' part from the harmonic modes at Γ. One soft mode can dominate that part in a cell.", "known_error": "These weren't themselves checked against measurements. In 356 oxide cells both constants were a median 2% above those of a method in VASP, whose static constant erred by about 25% against measured oxides. That one was 1.6 to 1.8 times too high for five of nine films with much La or Zr, and only 0.4 to 0.6 of the four highest measured constants, those of Nb₂O₅, SrTa₂O₆, LaLuO₃ and a bismuth borate.", "electronic_dielectric_constant": 2.87, "static_dielectric_constant": 9.34, "mean_born_charges_e": {"Al": 2.85, "Hf": 4.47, "O": -1.85, "Si": 3.3}}, "run_times": ["r²SCAN+rVV10 relaxation, perturbation theory with a field and Allen–Feldman sums in our DFT code (104 atoms): 438 s on 16 vCPUs (AMD EPYC)."]}